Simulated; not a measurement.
{"formula": "YAlTeO6", "space_group": "P-31c", "property": "relaxed structure and formation energy", "method": {"name": "r²SCAN", "program": "dft", "known_error": "On oxides and halides in our tests, it missed measured formation enthalpies by 0.07 eV per atom and volumes by 1% on average. Its competing phases and elements may have used one too. Put on one zero, their energies agreed within 0.13 meV per atom in nine of ten, but about one magnetic run in fifty ended in another state."}, "notes": ["A learned potential took the relaxation's first steps, and DFT finished it. No distortion of lower symmetry was looked for, except any that an order of spins or orbitals brings, so the crystal may be unstable against one.", "The values with spin–orbit coupling rest on a further run, with no atom moved. All the others leave it out.", "The hull is built from a list of measured and predicted phases of these elements, in the same method. Most of those were relaxed by a learned potential and then loosely by DFT, which in a few left the potential's cell as it was.", "In our tests the cohesive energies of 22 transition metals missed by 0.4 eV per atom on average, and a compound carries its elements' errors in proportion.", "Our list of phases has no other structure of this formula, so none was compared.", "The gap in r²SCAN is typically 20 to 30% too narrow, by our tests."], "structure": {"cell": {"a": 5.017, "c": 9.79}, "sites": [["Y", "2b", 0, 0, 0], ["Al", "2c", "1/3", "2/3", 0.25], ["Te", "2d", "2/3", "1/3", 0.25], ["O", "12i", 0.002, 0.3666, 0.1421]], "relaxed_in": "r²SCAN", "before_relaxation": {"source": "a calculated one from the Alexandria database", "space_group": "P-31c", "cell": {"a": 5.073, "c": 9.885}, "sites": [["Y", "2b", 0, 0, 0], ["Al", "2c", "1/3", "2/3", 0.25], ["Te", "2d", "2/3", "1/3", 0.25], ["O", "12i", 0.0031, 0.3672, 0.1417]]}}, "values": {"formation_energy_eV_per_atom": -2.596, "energy_above_hull_meV_per_atom": 0, "cohesive_energy_eV_per_atom": 5.6, "band_gap_eV": 4.48, "gap_is_direct": false, "least_direct_gap_eV": 4.58, "density_g_per_cm3": 5.28, "volume_Å3_per_atom": 11.86, "magnetic_order": "none", "formation_energy_with_spin_orbit_eV_per_atom": -2.588, "band_gap_with_spin_orbit_eV": 4.49, "least_direct_gap_with_spin_orbit_eV": 4.58, "dimensions_of_bonding": 3, "is_polar": false, "nearest_neighbours_Å": {"Al–O": 1.91, "Te–O": 1.92, "Y–O": 2.3}, "neighbours": {"Y": "6 O at 2.30 Å [YO₆ octahedron]", "Al": "6 O at 1.91 Å [AlO₆ octahedron, angles 82 to 94°]", "Te": "6 O at 1.92 Å [TeO₆ octahedron, angles 81 to 94°]", "O": "1 Al at 1.91 Å, 1 Te at 1.92 Å (Al–O–Te 98°) and 1 Y at 2.30 Å"}, "shortest_distances_of_other_pairs_Å": {"Y–Al": 3.79}, "lowest_mixture_of_other_formulas": [{"formula": "Al2TeO6", "space_group": "P4_2/mnm", "share_of_atoms": 0.5, "formation_energy_eV_per_atom": -2.38, "structure_is_by_analogy": true}, {"formula": "Y2TeO6", "space_group": "P2_12_12_1", "share_of_atoms": 0.5, "formation_energy_eV_per_atom": -2.789, "structure_is_from": "the Materials Project"}], "energy_above_that_mixture_meV_per_atom": -11}, "notes_on_the_results": {"notes": ["Through its 6 O, Y shares corners with 6 Al and 6 Te. Through its 6 O, Al shares edges with 3 Te, and corners with 6 Y. Through its 6 O, Te shares edges with 3 Al, and corners with 6 Y.", "The formation energy is relative to hcp Y (ferromagnetic in r²SCAN, unlike the real metal; the moments lower that metal by about 40 meV per Y atom), fcc Al, trigonal Te and O₂ molecules.", "The relaxed crystal is itself among the listed phases, one from Alexandria.", "No moments survive from a start with parallel spins.", "The band gap is indirect, from a point near k = (0.21, 0.17, 0.07) to Γ. The least direct gap lies at Γ. Here k is in the reciprocal axes of the conventional cell."]}, "run_times": {"relaxation_and_ground_state": ["The learned potential PET-MAD, first guess at the structure, which DFT may not use (18 atoms): 8 s on 4 vCPUs (Intel Xeon).", "r²SCAN single point, 3 runs (18 atoms): from 5 s (32 k-points) to 13 s (256 k-points) on 4 vCPUs (AMD EPYC), summing to 27 s.", "r²SCAN relaxation (18 atoms, 48 k-points, 6 steps): 12 s on 4 vCPUs (AMD EPYC).", "r²SCAN single point with band energies, 2 runs (18 atoms, 48 k-points): 8 s (bands at 24 k-points) and 11 s (bands at 51 k-points) on 4 vCPUs (AMD EPYC).", "r²SCAN+SOC single point with band energies (18 atoms, 32 k-points, bands at 10 k-points): 11 s on 16 vCPUs (AMD EPYC).", "Together these used 7.3 vCPU-minutes."]}}